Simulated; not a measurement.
{"formula": "LaMg2", "space_group": "Fd-3m", "property": "electric field gradients and quadrupole couplings", "method": {"name": "r²SCAN", "program": "dft", "known_error": "In our tests on 74 crystals, 83 quadrupole couplings of various elements lay typically 10% from the measured ones, and within 25% four times in five, though small ones can be far off."}, "notes": ["The gradients are for atoms at rest. Vzz is the tensor's principal value of largest size. A coupling is the size of eQVzz/h, for the isotope's tabulated quadrupole moment Q (Stone, IAEA, INDC(NDS)-0833, 2021)."], "structure": {"origin_choice": 2, "cell": {"a": 8.791}, "sites": [["La", "8a", 0.125, 0.125, 0.125], ["Mg", "16d", 0.5, 0.5, 0.5]], "relaxed_in": "r²SCAN", "starting_structure": "a measured one from the Crystallography Open Database"}, "values": {"sites": {"La": {"Vzz_1e21_V_per_m2": 0.0}, "Mg": {"Vzz_1e21_V_per_m2": 0.73, "asymmetry": 0.0, "Vzz_axis": "along ⟨111⟩", "isotope": "25Mg", "quadrupole_coupling_size_MHz": 3.53, "highest_NQR_line_MHz": 1.06}}}, "ground_state": {"method": "r²SCAN", "program": "dft", "energy_above_hull_meV_per_atom": 0, "magnetic_order": "none"}, "run_times": {"this_property": ["r²SCAN single point with electric field gradients, 2 runs (6 atoms): 6 s (13×13×13 k-mesh) and 11 s (10×10×10 k-mesh) on 4 vCPUs (AMD EPYC)."]}}